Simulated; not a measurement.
{"formula": "Ag2MgTiSe4", "space_group": "I-4", "property": "Raman spectrum", "method": {"name": "harmonic modes at Γ, from force constants by displacements in r²SCAN+rVV10, and Born charges and Raman tensors by perturbation theory in r²SCAN, with Placzek's formula for a powder's areas at 532 nm and 300 K, off resonance", "program": "The DFT code, with our own scripts for the modes, their symmetries and their areas", "known_error": "In our tests on 40 insulators, half of 110 measured Raman lines were met within 1.4%, and nine in ten within 7%; the line of largest area was the one that is measured strongest in 8 of 10 crystals (whose spectra we took from memory), and no efficiency was set against a measured one."}, "notes": ["Strongest means of largest area. Widths aren't calculated, and a narrow line may stand taller.", "Only a few kinds of bond are examined in naming a mode's motion, so it may also stretch others.", "Stability away from Γ wasn't calculated.", "The remaining notes are on the crystal's structure and ground state.", "r²SCAN+rVV10 puts Cu's and Ag's filled d levels too high, so such a compound's gap is typically 0.6 to 1.1 eV too narrow, and can close."], "caution": "Some of these results are doubtful; see the notes after them.", "structure": {"cell": {"a": 5.984, "c": 11.459}, "sites": [["Ag", "2a", 0, 0, 0], ["Ag", "2c", 0, 0.5, 0.25], ["Mg", "2b", 0, 0, 0.5], ["Ti", "2d", 0, 0.5, 0.75], ["Se", "8g", 0.2267, 0.2622, 0.6303]], "relaxed_in": "r²SCAN+rVV10", "starting_structure": "a calculated one from the Alexandria database"}, "values": {"lines_allowed_by_symmetry": 15, "strongest_line_cm-1": 220, "strongest_line_percent_of_area": 45, "strongest_line_efficiency_1e-9_per_cm_per_sr": 4600, "total_efficiency_1e-9_per_cm_per_sr": 10000, "lines": [{"frequency_cm-1": 22, "symmetry": "E", "area_percent_of_strongest": null, "kinetic_energy_and_motion": "Ag 63%, Se 34%"}, {"frequency_cm-1": 47, "symmetry": "B", "area_percent_of_strongest": null, "kinetic_energy_and_motion": "Ag 56%, Se 34%"}, {"frequency_cm-1": 54, "symmetry": "B", "area_percent_of_strongest": 8, "kinetic_energy_and_motion": "Ag 59%, Se 27%"}, {"frequency_cm-1": 73, "symmetry": "E", "area_percent_of_strongest": 9, "kinetic_energy_and_motion": "Se 52%, Ag 27%"}, {"frequency_cm-1": 128, "symmetry": "E", "area_percent_of_strongest": 11, "kinetic_energy_and_motion": "Se 49%, Ag 42%"}, {"frequency_cm-1": 138, "symmetry": "B", "area_percent_of_strongest": 4, "kinetic_energy_and_motion": "Se 71%, Ag 21%"}, {"frequency_cm-1": 146, "symmetry": "A", "area_percent_of_strongest": 13, "kinetic_energy_and_motion": "Se 100%"}, {"frequency_cm-1": 149, "symmetry": "B", "area_percent_of_strongest": 14, "kinetic_energy_and_motion": "Se 68%, Ag 27%"}, {"frequency_cm-1": 152, "symmetry": "E", "area_percent_of_strongest": 20, "kinetic_energy_and_motion": "Se 67%, Ag 32%"}, {"frequency_cm-1": 154, "symmetry": "A", "area_percent_of_strongest": 29, "kinetic_energy_and_motion": "Se 100%"}, {"frequency_cm-1": 220, "symmetry": "A", "area_percent_of_strongest": 100, "kinetic_energy_and_motion": "Se 100%"}, {"frequency_cm-1": 272, "symmetry": "E", "area_percent_of_strongest": 3, "kinetic_energy_and_motion": "Mg 79%, Se 20%; stretches Mg–Se"}, {"frequency_cm-1": 276, "symmetry": "B", "area_percent_of_strongest": 2, "kinetic_energy_and_motion": "Mg 74%, Se 24%; stretches Mg–Se"}, {"frequency_cm-1": 325, "symmetry": "B", "area_percent_of_strongest": 2, "kinetic_energy_and_motion": "Ti 72%, Se 23%; stretches Ti–Se"}, {"frequency_cm-1": 326, "symmetry": "E", "area_percent_of_strongest": 5, "kinetic_energy_and_motion": "Ti 74%, Se 24%; stretches Ti–Se"}], "optical_modes_by_where_symmetry_allows_them": {"Raman": "3A", "Raman and infrared": "6B + 6E"}, "mean_electronic_permittivity": 7.42}, "ground_state": {"method": "r²SCAN+rVV10", "program": "dft", "energy_above_hull_meV_per_atom": 90, "magnetic_order": "none"}, "notes_on_the_results": {"notes": ["Its lines under 50 cm⁻¹ aren't counted among the strongest, in the shares or in the efficiencies. They lie close to the laser's own line, and their areas go nearly as the inverse square of an unsure frequency. As calculated, and in percent of the strongest line above 50 cm⁻¹, those areas are 7 at 22 and 15 at 47 cm⁻¹.", "In the vibration at 220 cm⁻¹, with the largest move of an atom taken as 0.1 Å, the first-order changes of length include +0.10 Å for Ti–Se (2.40 Å long), −0.05 Å for Mg–Se (2.56 Å long) and −0.03 Å for Ag–Se (2.63 to 2.65 Å long).", "For the three strongest lines above 50 cm⁻¹, the sites with at least 15% of the kinetic energy are: Se (100%) in the A line at 220 cm⁻¹; Se (100%) in the A line at 154 cm⁻¹; Se (67%) and Ag1 (20%) in the E line at 152 cm⁻¹. An element's sites are numbered in the structure's order.", "With a least direct gap of only 1.69 eV in r²SCAN+rVV10, the Raman strengths are rough, and in our test a gap of 1.2 eV gave ZnO the wrong strongest line. They grow fast as a gap narrows, so any error in the gap shows in them, and a laser of 2.33 eV that is near the real gap, or above it, gives other strengths, by resonance.", "Polar modes are given at their transverse frequencies, with only the Raman area that is scattered within about 15 cm⁻¹ of those. Their longitudinal and oblique waves scatter at other frequencies, up to 349 cm⁻¹, and are left out of the lines, the total and the shares."]}, "run_times": {"this_property": ["r²SCAN+rVV10 finite-difference Γ-point phonons with their ground state (8 atoms, 75 k-points): 77 s on 16 vCPUs (Intel Xeon).", "r²SCAN DFPT permittivity and Born charges with their ground state (8 atoms, 75 k-points, further k-points of its own for the field's response): 18 s on 16 vCPUs (Intel Xeon).", "r²SCAN DFPT Raman tensors and χ⁽²⁾ with their ground state (8 atoms, 4×4×4 k-mesh, 5×5×5 k-mesh for the density and further k-points of its own for the field's response): 52 s on 16 vCPUs (AMD EPYC).", "Together these used 39 vCPU-minutes."]}}